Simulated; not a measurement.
{"formula": "Mg2Sn", "space_group": "Fm-3m", "property": "the electronic and static permittivities, Born charges and optical vibrations at Γ", "method": {"name": "the dielectric response, starting from the crystal as relaxed in HSEsol", "program": "our DFT code", "run_in": "HSEsol", "as_run": ["Our DFT code calculated the response to a field and the vibrations at Γ by perturbation theory in HSEsol, for the relaxed crystal."], "by_quantity": ["birefringence: HSEsol, of the electrons alone, at long wavelengths; in size", "refractive index: HSEsol, of the electrons alone, at long wavelengths"], "in_general": "Perturbation theory gives the electronic permittivity and, except in most magnets, the Born charges. Where it can't take the ground state's functional, another stands in. Harmonic vibrations give the ions' part. Against measurements, r²SCAN's electronic permittivity was typically 5% off (HSE06's 2%), at worst 31% high or 66% low, and the top frequency 3%. Across 120 crystals, r²SCAN's static permittivity was typically 4% off below 20, and 21% above. Our DFT code gives the electrons' response and force constants. A repeat uses VASP. Our own scripts take slopes where runs give only forces or Berry phases, impose symmetry and sum rules, find the modes, and apply Gonze and Lee's formulas."}, "notes": ["Our DFT code calculated the response to a field and the vibrations at Γ by perturbation theory in HSEsol, for the relaxed crystal."], "values": {"electronic_permittivity": 15.36, "static_permittivity": 22.8, "refractive_index": 3.92, "birefringence": 0, "lowest_optical_vibration_at_Γ_in_cm⁻¹": 195, "highest_vibration_at_Γ_without_the_longitudinal_shift_in_cm⁻¹": 228, "highest_vibration_at_Γ_with_the_longitudinal_shift_in_cm⁻¹": 238}, "structure": {"cell": {"a": 6.72}, "sites": [["Mg", "8c", 0.25, 0.25, 0.25], ["Sn", "4a", 0, 0, 0]], "relaxed_in": "HSEsol", "starting_structure": "a measured one from the Crystallography Open Database"}, "notes_on_the_results": {"notes": ["Electronic permittivity ε∞, with the ions held: 15.36. Well below the gap and above the vibrations, the mean gives a refractive index of 3.920.", "Born charges in e, as means over directions: Mg +1.94, Sn −3.88.", "Static permittivity, with the ions free and the cell held: 22.8. The ions' part comes from the vibration at 195 cm⁻¹, whose kinetic energy is 71% Mg and 29% Sn.", "Optical vibrations at Γ, without the longitudinal shift, in cm⁻¹: 195* (×3), 228 (×3). Those marked * are infrared-active. The lowest one's kinetic energy is 71% Mg and 29% Sn, and the highest one's 100% Mg. With the field that a long polar wave brings, the highest frequency in any direction is 238 cm⁻¹, and that vibration's kinetic energy is 71% Mg and 29% Sn."]}, "run_times": {"this_calculation": ["Our DFT code, HSEsol DFPT Γ-point phonons with their ground state (3 atoms, 6×6×6 k-mesh): 36 s on 16 vCPUs (AMD EPYC).", "Our DFT code, HSEsol single point (3 atoms, 4×4×4 k-mesh): 8 s on 16 vCPUs (AMD EPYC).", "Our DFT code, HSEsol DFPT permittivity and Born charges with their ground state (3 atoms, 4×4×4 k-mesh, 8×8×8 non-uniform k-mesh for the field's response in a reduced basis, 3×3×3 k-mesh for the exact exchange in that response): 34 s on 16 vCPUs (AMD EPYC).", "Together these used 21 vCPU-minutes."]}}